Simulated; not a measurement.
{"formula": "C14H15BrO4S", "space_group": "P-1", "property": "electric field gradients and quadrupole couplings", "method": {"name": "r²SCAN+rVV10", "program": "dft", "known_error": "In our tests on 74 crystals, 83 quadrupole couplings of various elements lay typically 10% from the measured ones, and within 25% four times in five, though small ones can be far off."}, "notes": ["The gradients are for atoms at rest. Vzz is the tensor's principal value of largest size. A coupling is the size of eQVzz/h, for the isotope's tabulated quadrupole moment Q (Stone, IAEA, INDC(NDS)-0833, 2021). A site's number counts its element's sites in the structure's order.", "Our tests had no ²H. Where water or a CH₃, NH₃ or NH₄ group turns, a measured coupling is an average, and can be far smaller.", "The remaining notes are on the crystal's structure and ground state.", "In a crystal of molecules, the gap in r²SCAN+rVV10 was typically 35 to 45% narrower than by G₀W₀ in our tests."], "caution": "Some of these results are doubtful; see the notes after them.", "structure": {"cell": {"a": 8.605, "b": 9.441, "c": 9.815, "alpha": 73.27, "beta": 81.37, "gamma": 64.9}, "sites": [["C", "2i", 0.0276, 0.0843, 0.2637], ["C", "2i", 0.0439, 0.3815, 0.7285], ["C", "2i", 0.1195, 0.9635, 0.7344], ["C", "2i", 0.1433, 0.2006, 0.7481], ["C", "2i", 0.1461, 0.0573, 0.1334], ["C", "2i", 0.1564, 0.4694, 0.6998], ["C", "2i", 0.2627, 0.4788, 0.7836], ["C", "2i", 0.286, 0.6158, 0.5579], ["C", "2i", 0.336, 0.7087, 0.4387], ["C", "2i", 0.351, 0.573, 0.6932], ["C", "2i", 0.4585, 0.7608, 0.457], ["C", "2i", 0.477, 0.622, 0.7112], ["C", "2i", 0.4736, 0.2845, 0.4088], ["C", "2i", 0.4779, 0.2537, 0.9859], ["H", "2i", 0.0264, 0.788, 0.7365], ["H", "2i", 0.0345, 0.6017, 0.1732], ["H", "2i", 0.0455, 0.5716, 0.3571], ["H", "2i", 0.0976, 0.0165, 0.3623], ["H", "2i", 0.079, 0.1407, 0.0373], ["H", "2i", 0.1891, 0.9041, 0.8334], ["H", "2i", 0.1871, 0.9346, 0.1223], ["H", "2i", 0.2105, 0.9387, 0.6451], ["H", "2i", 0.2606, 0.0776, 0.1382], ["H", "2i", 0.2829, 0.7387, 0.3359], ["H", "2i", 0.4318, 0.6885, 0.0506], ["H", "2i", 0.4642, 0.4142, 0.1875], ["H", "2i", 0.5036, 0.8337, 0.3675], ["H", "2i", 0.4883, 0.1724, 0.9223], ["H", "2i", 0.5035, 0.8117, 0.9023], ["O", "2i", 0.0446, 0.1373, 0.7181], ["O", "2i", 0.1693, 0.5514, 0.5619], ["O", "2i", 0.2583, 0.5394, 0.0283], ["O", "2i", 0.2882, 0.1234, 0.7899], ["S", "2i", 0.262, 0.407, 0.9698], ["Br", "2i", 0.3031, 0.2122, 0.3907]], "relaxed_in": "r²SCAN+rVV10", "starting_structure": "a measured one from the Crystallography Open Database"}, "values": {"sites": {"C1": {"Vzz_1e21_V_per_m2": -0.59, "asymmetry": 0.96}, "C2": {"Vzz_1e21_V_per_m2": 1.4, "asymmetry": 0.93}, "C3": {"Vzz_1e21_V_per_m2": 5.08, "asymmetry": 0.06}, "C4": {"Vzz_1e21_V_per_m2": 3.44, "asymmetry": 0.94}, "C5": {"Vzz_1e21_V_per_m2": 0.55, "asymmetry": 0.17}, "C6": {"Vzz_1e21_V_per_m2": -3.46, "asymmetry": 0.51}, "C7": {"Vzz_1e21_V_per_m2": 0.97, "asymmetry": 0.99}, "C8": {"Vzz_1e21_V_per_m2": -3.44, "asymmetry": 0.75}, "C9": {"Vzz_1e21_V_per_m2": 2.39, "asymmetry": 0.18}, "C10": {"Vzz_1e21_V_per_m2": 1.88, "asymmetry": 0.61}, "C11": {"Vzz_1e21_V_per_m2": 2.43, "asymmetry": 0.39}, "C12": {"Vzz_1e21_V_per_m2": 2.32, "asymmetry": 0.47}, "C13": {"Vzz_1e21_V_per_m2": -3.31, "asymmetry": 0.89}, "C14": {"Vzz_1e21_V_per_m2": 2.24, "asymmetry": 0.03}, "H1": {"Vzz_1e21_V_per_m2": 2.77, "asymmetry": 0.02, "isotope": "2H", "quadrupole_coupling_size_MHz": 0.191, "highest_NQR_line_MHz": 0.145}, "H2": {"Vzz_1e21_V_per_m2": 2.44, "asymmetry": 0.06, "isotope": "2H", "quadrupole_coupling_size_MHz": 0.169, "highest_NQR_line_MHz": 0.129}, "H3": {"Vzz_1e21_V_per_m2": 2.7, "asymmetry": 0.06, "isotope": "2H", "quadrupole_coupling_size_MHz": 0.187, "highest_NQR_line_MHz": 0.143}, "H4": {"Vzz_1e21_V_per_m2": 2.72, "asymmetry": 0.03, "isotope": "2H", "quadrupole_coupling_size_MHz": 0.188, "highest_NQR_line_MHz": 0.142}, "H5": {"Vzz_1e21_V_per_m2": 2.83, "asymmetry": 0.02, "isotope": "2H", "quadrupole_coupling_size_MHz": 0.196, "highest_NQR_line_MHz": 0.148}, "H6": {"Vzz_1e21_V_per_m2": 2.68, "asymmetry": 0.07, "isotope": "2H", "quadrupole_coupling_size_MHz": 0.185, "highest_NQR_line_MHz": 0.142}, "H7": {"Vzz_1e21_V_per_m2": 2.81, "asymmetry": 0.02, "isotope": "2H", "quadrupole_coupling_size_MHz": 0.194, "highest_NQR_line_MHz": 0.147}, "H8": {"Vzz_1e21_V_per_m2": 2.68, "asymmetry": 0.08, "isotope": "2H", "quadrupole_coupling_size_MHz": 0.186, "highest_NQR_line_MHz": 0.143}, "H9": {"Vzz_1e21_V_per_m2": 2.84, "asymmetry": 0.02, "isotope": "2H", "quadrupole_coupling_size_MHz": 0.196, "highest_NQR_line_MHz": 0.148}, "H10": {"Vzz_1e21_V_per_m2": 2.9, "asymmetry": 0.06, "isotope": "2H", "quadrupole_coupling_size_MHz": 0.2, "highest_NQR_line_MHz": 0.153}, "H11": {"Vzz_1e21_V_per_m2": 2.7, "asymmetry": 0.04, "isotope": "2H", "quadrupole_coupling_size_MHz": 0.187, "highest_NQR_line_MHz": 0.142}, "H12": {"Vzz_1e21_V_per_m2": 2.75, "asymmetry": 0.08, "isotope": "2H", "quadrupole_coupling_size_MHz": 0.19, "highest_NQR_line_MHz": 0.147}, "H13": {"Vzz_1e21_V_per_m2": 2.79, "asymmetry": 0.08, "isotope": "2H", "quadrupole_coupling_size_MHz": 0.193, "highest_NQR_line_MHz": 0.149}, "H14": {"Vzz_1e21_V_per_m2": 2.76, "asymmetry": 0.02, "isotope": "2H", "quadrupole_coupling_size_MHz": 0.191, "highest_NQR_line_MHz": 0.144}, "H15": {"Vzz_1e21_V_per_m2": 2.74, "asymmetry": 0.03, "isotope": "2H", "quadrupole_coupling_size_MHz": 0.19, "highest_NQR_line_MHz": 0.144}, "O1": {"Vzz_1e21_V_per_m2": 15.1, "asymmetry": 0.35, "isotope": "17O", "quadrupole_coupling_size_MHz": 9.33, "highest_NQR_line_MHz": 2.73}, "O2": {"Vzz_1e21_V_per_m2": 14.1, "asymmetry": 0.32, "isotope": "17O", "quadrupole_coupling_size_MHz": 8.74, "highest_NQR_line_MHz": 2.57}, "O3": {"Vzz_1e21_V_per_m2": 16.6, "asymmetry": 0.26, "isotope": "17O", "quadrupole_coupling_size_MHz": 10.2, "highest_NQR_line_MHz": 3.03}, "O4": {"Vzz_1e21_V_per_m2": -14.6, "asymmetry": 0.02, "isotope": "17O", "quadrupole_coupling_size_MHz": 9.06, "highest_NQR_line_MHz": 2.72}, "S": {"Vzz_1e21_V_per_m2": -20.0, "asymmetry": 0.23, "isotope": "33S", "quadrupole_coupling_size_MHz": 33.6, "highest_NQR_line_MHz": 16.9}, "Br": {"Vzz_1e21_V_per_m2": 73.2, "asymmetry": 0.07, "Vzz_axis": "towards a neighbouring C", "isotope": "79Br", "quadrupole_coupling_size_MHz": 547, "highest_NQR_line_MHz": 274}}}, "ground_state": {"method": "r²SCAN+rVV10", "program": "dft", "energy_above_hull_meV_per_atom": 223, "magnetic_order": "none"}, "notes_on_the_results": {"notes": ["By Löwdin's projections, Br's p orbital along the axis of Vzz holds 1.21 electrons, and the two across it 1.95 each on average. These counts move charge from anions to cations, so they compare only between sites with like neighbours, and to about 0.03 electron. In our tests such counts followed large changes of a gradient, but not always those of about 10%.", "Where the asymmetry is near 1, Vzz's sign and axis say little.", "The remaining notes are on the crystal's structure and ground state.", "Its volume ends 7% smaller than in the measured structure from which it began. The calculation leaves out thermal and zero-point expansion."]}, "run_times": {"this_property": ["r²SCAN+rVV10 single point with electric field gradients (70 atoms, 60 k-points): 37 s on 16 vCPUs (Intel Xeon).", "r²SCAN+rVV10 single point (70 atoms, 60 k-points): 74 s on 16 vCPUs (Intel Xeon).", "Together these used 30 vCPU-minutes."]}}